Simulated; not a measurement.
{"formula": "Sr3Sc2O6", "space_group": "I4/mmm", "property": "point defect", "of": {"defect": "Tm on Sr's site", "site": ["Sr", "2a", 0, 0, 0]}, "method": {"name": "HSE06 supercell at one k-point, with the atoms held where r²SCAN left them after a search in PBEsol, and corrected for its size, with the 4f electrons of Tm held in the core, as many as Tm³⁺ has", "program": "VASP 6.6.1, with our DFT code for the band gap and the permittivities, and pydefect 0.10.1 for the correction", "known_error": "This sort of defect wasn't checked systematically, but donors' levels deeper than 0.1 eV were 0.3 eV from measured ones on average, and anion vacancies' 0.5 eV; any level at which the 4f shell of Tm gains or loses an electron is missing, and so is any charge that needs one."}, "notes": ["Only the nearest neighbours are listed, so longer bonds may be left out.", "The remaining notes are on the crystal's structure and ground state.", "The gap in r²SCAN is typically 20 to 30% too narrow, by our tests."], "caution": "Some of these results are doubtful; see the notes after them.", "values": {"host_band_gap_eV": 4.04, "stable_charges": [1, 0], "transition_levels": [{"charges": "+1/0", "above_valence_band_eV": 4.01, "below_conduction_band_eV": 0.03, "kind": "shallow donor"}]}, "structure": {"cell": {"a": 4.056, "c": 20.066}, "sites": [["Sr", "2a", 0, 0, 0], ["Sr", "4e", 0, 0, 0.1811], ["Sc", "4e", 0, 0, 0.3986], ["O", "4e", 0, 0, 0.3013], ["O", "8g", 0, 0.5, 0.0826]], "relaxed_in": "r²SCAN", "starting_structure": "a calculated one, made by putting other elements into a structure from the Materials Project or the Crystallography Open Database and relaxing it with the learned potential PET-OMat"}, "ground_state": {"method": "r²SCAN", "program": "our DFT code", "energy_above_hull_meV_per_atom": 35, "magnetic_order": "none"}, "notes_on_the_results": {"notes": ["Charges from +1 to −1 were calculated, in a supercell of 99 atoms whose images lie 12.2 Å apart. There, at one mean-value k-point, away from Γ, VASP relaxed ten defect structures with PBEsol, and then, with r²SCAN, the best at each charge that the defect held. A relaxation stops, often at its first step in the second functional, once it is predicted to gain under 4 meV more in the first or 8 meV in the second, and that gain is counted. One that runs out of steps may have up to 50 meV left. The size correction (after Kumagai and Oba) uses a static permittivity of 14 to 30 by axis. Of two sites it is on the one that is lowest at a charge of +1, by 0.18 eV in PBEsol. Its other charges were started only there, and on another site its levels may differ.", "VASP then ran HSE06 on two of the defect's structures and on the perfect cell, with the atoms held. Those are the states that were stable in r²SCAN or might become so, and the hybrid hasn't tested any other charge. The valence-band top is the perfect cell's highest level, moved by r²SCAN's step from its k-point to the true top, and the gap of 4.0 eV is HSE06's by our DFT code.", "As the Fermi level rises through the gap, the defect's charge goes from +1 to 0. (+1/0) is shallow: no deeper state of its electron was found, and a hydrogen-like model with a calculated band mass of 1.3 free-electron masses binds it by roughly 0.033 eV. No negative state was found to be stable in the gap.", "Counting from the valence-band top, the study from r²SCAN's energies, in the same gap, has (+1/0) shallow, about 0.033 eV from the conduction-band bottom by a hydrogen-like model.", "At a charge of +1, it has 8 O at 2.39 to 2.43 Å, where Sr had 8 O at 2.62 Å.", "In HSE06 some of the charge is in a band at a charge of 0, so that state is left out.", "The 4f electrons of Tm are held in the core, so any band edge, level or trapping that they would bring is left out. At a charge of −1 the extra electrons spread widely from each of the search's usual starting structures that settled in PBEsol, whose conduction band lies too low. So three distorted starting structures were relaxed again at a k-point where that band lies 0.34 eV higher. None gave a settled structure with those electrons localised in the gap. A DX centre isn't ruled out.", "These further numbers aren't settled. A state at a charge of 0 isn't counted, since some of the charge is in a band. If it is counted, then by HSE06's own states, at +1 and 0, (+1/0) lies 0.07 eV below the conduction-band bottom. The energy of so spread an electron depends on the cell. At its one k-point, the perfect crystal's lowest empty level lies 0.15 eV above the conduction-band bottom, and the electron gains up to 0.09 eV by exchange with itself.", "A shallow level's depth isn't the hybrid's own, since the model takes its mass and permittivity from the study in r²SCAN. In the study in r²SCAN, one electron traps itself in the perfect crystal by perhaps 0.25 eV, which is more than a shallow level here binds it. So it may trap itself beside the defect too, and that level be deeper. HSE06 often makes so wide a gap too narrow, by a few tenths of an eV or, in the widest, by over 2 eV, so levels may lie further from one edge or both than is given, and one just inside the true gap may be missed."]}, "run_times": {"this_property": ["Our DFT code, r²SCAN single point (11 atoms, 64 k-points): 7 s on 4 vCPUs (AMD EPYC).", "Our DFT code, HSE06 single point with band energies (11 atoms, 49 k-points, bands at 2 k-points): 30 s on 16 vCPUs (AMD EPYC).", "Our DFT code, r²SCAN single point with band energies (11 atoms, 147 k-points, bands at 4 k-points): 10 s on 4 vCPUs (AMD EPYC).", "Our DFT code, r²SCAN DFPT Γ-point phonons, permittivity and Born charges with their ground state (11 atoms, 64 k-points, further k-points of its own for the field's response): 15 s on 16 vCPUs (AMD EPYC).", "pydefect, finite-size charge corrections, 11 runs: 2 to 4 s each on 4 vCPUs, summing to 29 s.", "Its runs, timed or not, include those on the perfect crystal, and the semilocal search for the defect's structures."]}}